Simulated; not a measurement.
{"series": "Hf(MeCp)2(CH3)* → Hf(MeCp)(CH3)* + (MeCp)* (MeCp is methylcyclopentadienyl, C6H7), on the clean faces of conductors", "what_changes": "the face", "about": "These values are gathered from the members' own records, and the series may have further members that aren't given here. A pair of members is compared in the methods that have both. The methods disagree on it if two put it in opposite orders, each by more than any stated margin, and it's otherwise too close to tell if one is within that margin. Signs are counted likewise. A percentage is null where the mean size is within the margin. Agreement between methods doesn't show that they're right.", "quantities": [{"quantity": "the reaction's energy, in eV", "methods_and_checks": ["Plane-wave PAW DFT. rev-vdW-DF2 made the structures and vibrations, from starts that learned potentials proposed, and r²SCAN+rVV10, optB88-vdW and RPBE are single points on those structures. optB88-vdW is close kin to rev-vdW-DF2, so their agreement shows little, and RPBE has no dispersion, so it binds large fragments too weakly. A star marks what is adsorbed. Each fragment is alone in its cell on a clean face, where a film that grows is crowded and rough. Energies are electronic, with no zero-point energy unless they say so. Against 9 binding energies of H, O and small molecules on Ru, Rh and Ir, derived from measurements, the mean absolute error was 0.33 eV (29% of the mean size) in rev-vdW-DF2, 0.49 (43%) in r²SCAN+rVV10, 0.33 (29%) in optB88-vdW and 0.29 (25%) in RPBE. In rev-vdW-DF2, all of them were too strong. RPBE's error is mostly that of NH₃ and two alkanes, which it binds too weakly or not at all. In rev-vdW-DF2, 7 differences between them of over 0.2 eV (0.61 on average) were 25% off, and 100% had the right sign. So rev-vdW-DF2 missed our pass mark (0.2 eV and 25%, with differences under 50% off and 85% right in sign). Trends between faces are barely tested. No measured case had a halogen, a precursor or a large ligand, or was on Mo or a compound. In all 26 whole reactions that were checked against tabulated enthalpies (of metal halides, carbonyls and RuO₄), all four methods put the way from the gaseous precursor to the film too far uphill, by a mean 1.6 to 1.9 eV a molecule (47% to 57% of the mean size). Their spread doesn't show this error, and how it's shared among the steps is unknown."], "members": [{"member": "HfN(100)", "r²SCAN+rVV10": -0.73, "optB88-vdW": -0.69, "RPBE": -0.94}, {"member": "HfSi(210)", "rev-vdW-DF2": -0.48, "r²SCAN+rVV10": -0.41, "optB88-vdW": -0.46, "RPBE": -0.84}]}, {"quantity": "the barrier, as the rise from the reactants to the highest of them, the top and the products, in eV", "methods_and_checks": ["Plane-wave PAW DFT. rev-vdW-DF2 made the structures and vibrations, from starts that learned potentials proposed, and r²SCAN+rVV10, optB88-vdW and RPBE are single points on those structures. optB88-vdW is close kin to rev-vdW-DF2, so their agreement shows little, and RPBE has no dispersion, so it binds large fragments too weakly. A star marks what is adsorbed. Each fragment is alone in its cell on a clean face, where a film that grows is crowded and rough. Energies are electronic, with no zero-point energy unless they say so. Against 15 barriers of small molecules on Ru, Rh, Ir and NiAl, derived from measurements (three are those of functionals that match molecular beams, one of them RPBE), the mean absolute error was 0.41 eV (46% of the mean size) in rev-vdW-DF2, 0.50 (55%) in r²SCAN+rVV10, 0.35 (39%) in optB88-vdW and 0.16 (18%) in RPBE. On average rev-vdW-DF2 put the 7 from the gas 0.56 eV (77%) too low, the 5 splittings on the surface 0.29 eV (31%) too low and the 3 recombinations 0.28 eV (22%) too high. In rev-vdW-DF2, 29 differences between them of over 0.2 eV (0.87 on average) were 58% off, and 86% had the right sign. So rev-vdW-DF2 missed our pass mark (0.2 eV and 25%, with differences under 50% off and 85% right in sign). RPBE met it. Trends between faces are barely tested. No measured case had a halogen, a precursor or a large ligand, or was on Mo or a silicide. In all 26 whole reactions that were checked against tabulated enthalpies (of metal halides, carbonyls and RuO₄), all four methods put the way from the gaseous precursor to the film too far uphill, by a mean 1.6 to 1.9 eV a molecule (47% to 57% of the mean size). Their spread doesn't show this error, and how it's shared among the steps is unknown."], "members": [{"member": "HfN(100)", "r²SCAN+rVV10": 0.86, "optB88-vdW": 0.84, "RPBE": 0.71}, {"member": "HfSi(210)", "rev-vdW-DF2": 0.35, "r²SCAN+rVV10": 0.37, "optB88-vdW": 0.31, "RPBE": 0.3}]}]}